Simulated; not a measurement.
{"film": "amorphous InGaZnO₄ of low density (5.53 g/cm³)", "defect": "two H in an oxygen vacancy", "series": "Pairs of H in oxygen vacancies in amorphous InGaZnO₄ of low density (5.53 g/cm³), from site to site", "method": "Plane-wave PAW DFT in our DFT code, at the one k-point (¼, ¼, ¼) and at the film's own fixed lattice. r²SCAN found the structures, with the middle of a smooth cutoff at 330 eV in the searches and then at 540 eV. HSE06, DD-PBE0 and HISS are single points at those structures, at 510 eV. DD-PBE0 has 1/ε∞ = 0.292 of exact exchange, by the film's calculated ε∞, and HISS is a double range-separated hybrid. An even number of electrons was relaxed without spin, and then tested for a lower magnetic state in r²SCAN, but in the hybrids only at saddles with a narrow gap. \"HSE06, relaxed\" is no single point, but has each structure converged again in HSE06. At each charge DFT relaxed starting structures about the site, and for a full shell that stayed there a learned potential proposed more. The lowest form at the site was taken, which needn't be the lowest in the cell. Where hops were searched, it then settled, step by step, into any lower minimum that it reaches with its electrons kept, either over less than 0.2 eV or, if that minimum is no hop away, by a way no higher than its lowest hop. Values are for the settled form unless they say otherwise. At charge 0 only forms with both H on metals were searched, and others may lie lower. At +2, which was searched less widely, the pair is H₂, or one H on metal with a hydroxyl near it. A formation energy has the Fermi level at the conduction edge, counts O from ½O₂ and H from ½H₂ at rest, and has Kumagai and Oba's correction for a charge's images. A level (q/q′) is the Fermi level at which those charges tie. Levels are counted from the same method's conduction edge in the perfect cell, with its atoms at rest, so a negative one is in the gap and a positive one in the band. That edge is at Γ, from a 2×2×2 mesh. Electrons that spread over more than a quarter of the atoms are the band's, and give no value. Atoms' shares and charges, lengths and harmonic wavenumbers are r²SCAN's. A free energy adds the ideal gas and three modes for each atom that comes or goes, and no other change in the film's vibrations or edges. To see whether the glass itself had relaxed, each full shell's form was undone, with any missing O put back in the best of up to 25 holes. A form one hop away wasn't, and may include such a gain. It's the end of one of the lowest few hops, and others may end lower. In, Ga and Zn count as bonded to O within 2.65, 2.35 and 2.5 Å, and to H within 2.45, 2.2 and 2.25. A bond to O is broken or made if it passes that by 0.15 Å on both sides. Coordinates are in Å from the O, the vacant site, the H or the middle of two H.", "film's_making": "The film is modelled by 8 cubic, periodic and stoichiometric cells of 168 atoms, with no surface and no hydrogen of their own. A learned potential cooled each from a melt, at 10 K/ps from 1,900 to 700 K, in a swollen box that it then released, which left it less dense, with wider voids. r²SCAN relaxed the cells to zero pressure, though a cube keeps a shear stress of about 1 GPa, and aged them: it put a vacancy (neutral, and +2) or a proton at each O, or a hydride beside each metal atom, relaxed, undid that and relaxed again, and kept any form that was over 0.04 eV lower with no O–O or metal–metal bond. A wider search can still find lower ones. A sputtered or ALD film isn't made so, and its structure may differ.", "known_errors": "At 34 sites r²SCAN's search was repeated with twice the effort and another seed. Of their 60 forms, 49 kept their energy within 0.05 eV. Seven came out lower, by up to 0.4 eV (about 30% of r²SCAN's gap), and four higher, by up to 0.75. Forms in five compositions were relaxed again in cells eight times as large, in r²SCAN at the lower cutoff and with no new search. Some bare vacancies then gave their electrons to the band, and fell by 0.4 to 1.5 eV (30% of r²SCAN's gap or more), so the small cell can hold forms that a film wouldn't. They were all three neutral ones whose filled level lay within 0.3 eV of the conduction edge, three of 13 from there to 0.7, and seven of nine at +1 within 0.6, but none of 13 deeper forms. With electrons kept at the defect, 39 levels moved by 0.05 eV (root mean square; 4% of that gap), and 81 formation energies by 0.06, but 20 others, in which more than five atoms move over 0.5 Å, by 0.18 (15%). At the same structures, 16 r²SCAN levels differed in VASP by 0.04 eV, and 40 formation energies by 0.07 (root mean squares; 3 and 5% of the gap). From each method's conduction edge, 29 levels lay on average 0.57 eV higher in r²SCAN than in the RPA with G₀W₀'s edge, and 0.40 higher in HSE06 (19 and 14% of G₀W₀'s gap). DD-PBE0's and HISS's differed from the RPA's by 2 and 5% of it (root mean squares), though their gaps are 17% wider.", "lab_check": "We found no measured thermodynamic level or formation energy of this defect in an amorphous film, so those and their trends with composition are unchecked. HSE06's gap of amorphous InGaZnO₄ is 21% under measured ones, and DD-PBE0's and HISS's are 8 to 9% over.", "cell": {"atoms": "In24 Ga24 Zn24 O96", "side_Å": 13.13, "film's_density_g/cm³": 5.53}, "site": "cell 3, site 116 (GaZn2), an O that was chosen at random, apart from its cell's others", "that_O_in_the_perfect_film": {"its_metals_(and_how_many_O_each_has)": "Ga at 1.85 Å (4 O), Zn at 1.87 Å (3 O), Zn at 1.97 Å (4 O)", "Bader_charge_e": -1.27, "electron's_potential_energy_over_the_mean_at_O_eV": 0.5, "atoms_within_3.5_Å_xyz": "O 0.00 0.00 0.00; Ga 0.25 0.26 1.81; Zn 0.97 1.27 -0.96; Zn 0.36 -1.77 -0.77; O 2.19 -1.11 -1.20; O -1.39 0.87 2.40; O 0.67 -1.31 2.63; O 1.57 1.43 2.34; O 0.98 3.03 -0.27; O -0.23 -3.24 0.29; Zn -0.53 -2.66 2.04"}, "cell's_gap_eV": {"r²SCAN": 1.5, "HSE06": 2.61, "DD-PBE0": 3.72, "HISS": 3.56, "HSE06, relaxed": 2.78}, "calculated_static_permittivity_in_the_correction": 11.0, "charges": [{"charge": "+2", "starting_structures": "31", "hydrogen_is": "one H on metal and a hydroxyl", "hydrogen": [{"nearest_O_Å": 2.54, "its_metals": "Ga at 1.64 Å (3 O), Zn at 1.74 Å (4 O)", "other_H_Å": 2.84, "Bader_charge_e": -0.44}, {"nearest_O_Å": 1.002, "next_O_Å": 1.7, "between_those_O_Å": 2.69, "nearest_O's_metals": "Ga at 1.90 Å (4 O), Ga at 2.06 Å (5 O)", "other_H_Å": 2.84, "Bader_charge_e": 0.62}], "from_the_chosen_site_Å": 1.95, "film's_change": {"furthest_move": "Zn by 0.99 Å", "move_over_0.5_Å": "3 Zn and 2 O", "bonds_broken": "1 Zn–O", "bonds_made": "4 Zn–O"}, "H's_wavenumbers_cm⁻¹": [2987, 1713, 1204, 996, 885, 679], "formation_energy_eV": {"r²SCAN": 2.11, "HSE06": 2.43, "DD-PBE0": 3.36, "HISS": 3.35, "HSE06, relaxed": 2.47}, "of_which_the_images'_correction_in_r²SCAN_eV": 0.45, "to_add_for_a_free_energy_eV": {"for its H, against 0.05 bar of H₂": {"100 °C": 0.76}, "note": "Those two gases can't be in equilibrium together. In H₂, water sets a far lower potential for O, which wasn't calculated."}}, {"charge": "+1", "starting_structures": "2, of which 1 gave electrons to the conduction band", "hydrogen_is": "two H on metals", "hydrogen": [{"nearest_O_Å": 2.607, "its_metals": "Zn at 1.75 Å (2 O), Zn at 1.77 Å (3 O)", "other_H_Å": 2.318, "Bader_charge_e": -0.29}, {"nearest_O_Å": 2.576, "its_metals": "Zn at 1.68 Å (2 O), Ga at 1.73 Å (3 O)", "other_H_Å": 2.318, "Bader_charge_e": -0.35}], "from_the_chosen_site_Å": 1.1, "film's_change": {"furthest_move": "Zn by 1.48 Å", "move_over_0.5_Å": "5 Zn and 5 O", "bonds_broken": "1 In–O and 3 Zn–O", "bonds_made": "5 Zn–O"}, "formation_energy_eV": {"r²SCAN": 4.44, "HSE06": 5.15, "DD-PBE0": 5.82, "HISS": 6.28}, "of_which_the_images'_correction_in_r²SCAN_eV": 0.1}, {"charge": "0", "starting_structures": "39", "hydrogen_is": "two H on metals", "hydrogen": [{"nearest_O_Å": 2.824, "its_metals": "Zn at 1.69 Å (2 O), Zn at 1.71 Å (3 O)", "other_H_Å": 2.625, "Bader_charge_e": -0.43}, {"nearest_O_Å": 2.492, "its_metals": "Ga at 1.63 Å (3 O), Zn at 1.73 Å (2 O)", "other_H_Å": 2.625, "Bader_charge_e": -0.44}], "from_the_chosen_site_Å": 1.0, "film's_change": {"furthest_move": "Zn by 1.52 Å", "move_over_0.5_Å": "6 Zn and 5 O", "bonds_broken": "1 In–O and 4 Zn–O", "bonds_made": "5 Zn–O"}, "atoms_within_3.5_Å_xyz": "Zn 0.78 0.61 -0.47; H -0.87 0.57 -0.80; H 0.87 -0.57 0.80; O 1.34 2.13 0.50; Ga 0.81 -0.45 2.43; O 1.95 0.68 -2.06; O -0.96 0.01 2.79; Zn -1.62 1.89 -1.58; O 2.33 -1.92 -0.69; Zn 0.94 -3.21 -0.50", "H's_wavenumbers_cm⁻¹": [1735, 1414, 1042, 973, 571, 544], "formation_energy_eV": {"r²SCAN": 2.84, "HSE06": 2.89, "DD-PBE0": 2.97, "HISS": 3.34, "HSE06, relaxed": 2.91}, "to_add_for_a_free_energy_eV": {"note": "Those two gases can't be in equilibrium together. In H₂, water sets a far lower potential for O, which wasn't calculated."}}], "level_(+2/0)_from_the_conduction_edge_eV": {"r²SCAN": 0.37, "HSE06": 0.23, "DD-PBE0": -0.19, "HISS": 0.0, "HSE06, relaxed": 0.22}, "stable_charge_at_the_conduction_edge,_before_any_hop": {"r²SCAN": "+2", "HSE06": "+2", "DD-PBE0": "0", "HISS": "0", "HSE06, relaxed": "+2"}, "those_methods_agree_on_it": false, "formation_energy_of_this_site's_vacancy_with_no_H,_before_any_settling_elsewhere,_by_charge_eV": {"+2": {"r²SCAN": 2.59, "HSE06": 2.94, "DD-PBE0": 3.94, "HISS": 4.1, "HSE06, relaxed": 3.0}, "0": {"r²SCAN": 3.43, "HSE06": 3.4, "DD-PBE0": 3.5, "HISS": 3.88, "HSE06, relaxed": 3.41}}, "energy_of_filling_it_from_H₂,_for_each_H,_with_electrons_at_the_conduction_edge_eV": {"from charge 0 to 0": {"r²SCAN": -0.29, "HSE06": -0.26, "DD-PBE0": -0.26, "HISS": -0.27, "HSE06, relaxed": -0.25}, "from charge +2 to 0": {"r²SCAN": 0.12, "HSE06": -0.03, "DD-PBE0": -0.48, "HISS": -0.38, "HSE06, relaxed": -0.04}}, "notes": ["At charge +1, in relaxed HSE06, the electrons lie in the conduction band, so there is no value.", "At charge +1, the program warns of gap_may_close in relaxed HSE06.", "At charge +1, relaxing in HSE06 led to another structure, with a move of 1.9 Å, so that has no value.", "At charge 0, the film doesn't go back once the defect is undone, but in r²SCAN stays 0.17 eV over where it began.", "HSE06's relaxation of the perfect film moved an atom by 0.6 Å, so its formation energies may include a change of the film's own."], "note_on_the_runs": "A run of rough relaxations has up to four, with the time of all and the steps of the longest.", "run_times": ["rough r²SCAN relaxations of a search, in our DFT code, 42 runs (168 to 169 atoms): 63 to 678 s each on 8 vCPUs (AMD EPYC).", "relaxations with a learned potential, and not DFT, 2 runs (169 atoms): 4 s each on one shared H100.", "r²SCAN relaxation and single point, in our DFT code, 6 runs (168 to 169 atoms): 211 to 682 s each on 8 vCPUs (AMD EPYC).", "single points in HSE06, DD-PBE0, HISS, with the search for lower states, in our DFT code, 4 runs (168 to 169 atoms): 39 to 273 s each on one H200.", "HSE06 relaxation and single point, in our DFT code, 4 runs (168 to 169 atoms): 21 to 83 s each on one H200.", "r²SCAN force constants by finite differences, in our DFT code, 3 runs (168 to 169 atoms): 316 to 808 s each on 8 vCPUs (AMD EPYC).", "the molecule O₂ in each method, in our DFT code (2 atoms): 229 s on 8 vCPUs (AMD EPYC).", "the molecule H₂ in each method, in our DFT code (2 atoms): 53 s on one H200.", "single points in r²SCAN, HSE06, DD-PBE0, HISS, with the search for lower states, in our DFT code (168 atoms): 135 s on one H200.", "single points in HSE06, with the search for lower states, in our DFT code (168 atoms): 38 s on one H200."]}